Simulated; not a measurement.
{"property": "formation energy and charge levels of a defect in a 2D semiconductor or insulator", "host": "monolayer phosphorene (black phosphorus)", "formula": "P", "defect": "Pt on a site of P", "symbol": "Pt_P", "series": ["Atoms on a site of P, in monolayer phosphorene, with what is put in changing", "Monolayers with Pt on the site of an atom, with the host changing"], "method": "Plane-wave PAW DFT in our DFT code, on a free-standing monolayer that repeats only in its plane, with no symmetry and no vibrations. r²SCAN+rVV10 made 89 rough relaxations in a cell of 48 sites at one k-point, from different sites, remade bonds, random moves and net spins, and from the lowest neutral shapes among 120 relaxations in the learned potential PET-MAD and in another. r²SCAN+rVV10 relaxed the lowest few at each charge in the main cell of 144 sites at Γ, and HSE06, which has no dispersion here, relaxed the lowest few of those, and each charge's shape at the next. r²SCAN+rVV10 also tried HSE06's lowest. rev-vdW-DF2 relaxed only r²SCAN+rVV10's lowest, or failing that HSE06's. Each of these three functionals has its own lattice, which is held. Forces were brought under 0.025 eV/Å. The charges from −2 to +2 were tried. The screened hybrid is a single point on HSE06's structure. It is r²SCAN with a share of exact exchange that follows the sheet's calculated screening, from 7% at short range to 100% at long range. Spin–orbit coupling is only in the values that name it, which are single points with any moment along the normal. Each listed charge's lowest state in the main cell was tested by our DFT code's search for lower electronic states. A charged cell is corrected to a lone defect by our own form of the dielectric-slab correction (after Komsa and others, Phys. Rev. X 4, 031044), with r²SCAN+rVV10's static polarisabilities and the far atoms' potentials.", "lab_check_and_known_error": "This kind missed its lab check for levels, sites and ionisation energies, and passed it for the type of doping. The levels were measured by tunnelling in Mo and W dichalcogenides on substrates, while these sheets are free, and are themselves uncertain by 0.1 to 0.35 eV. With spin–orbit shifts added, HSE06's one-electron levels missed 21 measured depths by 0.30 eV on average (14% of the gap, against a mark of 10%), mostly by being shallower, and ordered 87% of clearly different pairs rightly. Its charge transition levels missed 12 by 0.29 eV (15%), the screened hybrid's by 0.27 (14%), and both ordered only 55% rightly. HSE06 had the measured type of doping in 24 of 26 cases, and the site, shape or spin in 10 of 14, some of them measured on thicker crystals, and two hosts' ionisation energies missed by 3% on average. Before doubtful measurements were set aside those were 25 of 29, 10 of 15 and, for three hosts, 6%. No formation energy was checked against a measurement. In r²SCAN+rVV10, and mostly in Mo and W dichalcogenides, a cell about twice as large moved formation energies and levels by 0.02 eV on average (under 1% of the mean energy or gap), though a shallow carrier's can move by 0.2. In that functional VASP repeated 49 formation energies to 0.02 eV on average (0.7% of their mean size), and 99 levels to under 0.01 eV (0.3% of the gap). In 59 cases from across this kind, a search with three times the starts found an HSE06 state that was over 0.1 eV lower (4% of a typical gap) at 10 of 195 charges, by up to 0.85 eV, though at none in a Mo or W dichalcogenide.", "definitions": "A defect counts as named while its guests stay near their sites and no other atom leaves its own by most of a bond. Other defects of the same atoms, such as swaps, weren't searched in full. Charge transition levels are thermodynamic, between the lowest shapes and spins found at each charge, and include the weakly screened energy of charging a sheet in vacuum. Of the band gaps, only the screened hybrid's and G₀W₀'s have that energy too, so a level just beyond another method's edge (a negative depth) can be inside a free sheet's gap. The screened hybrid's depths can be a few tenths of an eV too large, as its gap is mostly wider than G₀W₀'s and lacks spin–orbit coupling. A substrate or a dielectric would narrow the gap, and make donors and acceptors shallower. A carrier spreads over the cell if its mean weight on the outer half of the atoms is over 60% of that on all. A charge that is only such a carrier isn't counted, and a method that doesn't hold a charge has no value for its levels. A defect that is positive at mid-gap acts as a donor, and one that is negative as an acceptor, while a neutral one may still be a deep trap. There two charges are given where a level lies within 0.1 eV, and a neutral defect's spread carrier counts as given up. The screening length is 2π times the in-plane polarisability. One-electron levels are Kohn–Sham eigenvalues above that method's valence band, aligned by the far atoms with no charge correction. They're among the ten bands on either side of the last filled one, less those that spread over the cell. Without spin or spin–orbit coupling each holds two electrons. HSE06's solid reservoirs have r²SCAN+rVV10's cells, which are scaled to its own minimum unless they hold layers, chains or molecules. In a limit that is rich in one of the host's elements, the monolayer sets the other's, and no further compound is considered. A method in which the monolayer is unstable against its elements has no such limits. Heights count from the bent sheet, and nearest atoms are in Å from the defect's middle, with z along the normal. Moments are Hirshfeld's. A small v is a vacancy.", "notes": ["HSE06 suits metals poorly, so its formation energies that rest on metallic Pt are less sure, though the levels don't rest on that. In HSE06, r²SCAN+rVV10 and rev-vdW-DF2 that metal has a cohesion of about 4.9, 6.1 and 5.9 eV an atom.", "In HSE06 and r²SCAN+rVV10 neutral Pt_P is metastable, since the same atoms are lower as another defect, which is described at the end. No barrier between them was calculated, and no other neutral value is of that form.", "Pt_P(+1) is counted, in r²SCAN+rVV10 and the runs that start from it, with another shape. There: One Pt lies 0.27 Å inwards and 0.08 Å sideways from a site of P, with 3 P at 2.26 (×2) and 2.30 Å. The sheet bends by 0.2 Å across the cell.", "Pt_P(+1) ended with another shape in rev-vdW-DF2 than it started with.", "At the charge +2, r²SCAN+rVV10 didn't hold a further hole at the defect.", "At the charge -2, r²SCAN+rVV10 didn't hold a further electron at the defect."], "host_values": {"lattice_constants_Å": {"HSE06": [3.284, 4.583], "r²SCAN+rVV10": [3.288, 4.587], "rev-vdW-DF2": [3.309, 4.541]}, "bonds_in_HSE06_Å": {"P–P": [2.2, 2.23]}, "band_gap_eV": {"HSE06": 1.6, "screened hybrid": 2.15, "r²SCAN+rVV10": 1.03, "rev-vdW-DF2": 0.78, "r²SCAN+rVV10 with spin–orbit coupling": 1.03, "G₀W₀ from r²SCAN, on HSE06's structure": 2.18}, "valence_band_from_the_vacuum_eV": {"HSE06": -5.46, "screened hybrid": -5.76, "r²SCAN+rVV10": -5.2, "rev-vdW-DF2": -5.16, "r²SCAN+rVV10 with spin–orbit coupling": -5.2}, "static_screening_length_in_r²SCAN+rVV10_Å": 32.4}, "formation_energy_when_neutral_eV": {"caution": "Some of these results are doubtful; see the notes after them.", "from fcc Pt and black P": {"HSE06": 0.64, "r²SCAN+rVV10": 0.86, "rev-vdW-DF2": 0.79}, "with P from the monolayer itself": {"HSE06": 0.65, "r²SCAN+rVV10": 0.95, "rev-vdW-DF2": 0.89}, "notes_on_the_results": {"caution": ["The defect overlaps its images, so this value depends on the cell's size. In r²SCAN+rVV10 it moves by +0.12 eV from Γ to the zone's boundary. At the charge 0 the same atoms were 0.1 eV lower as another defect, in HSE06, which isn't counted."]}}, "charge_with_the_Fermi_level_at_mid_gap": {"HSE06": "0 or -1", "screened hybrid": "0", "r²SCAN+rVV10": "0", "rev-vdW-DF2": "0"}, "charges_stable_within_the_gap": {"HSE06": [0, -1], "screened hybrid": [1, 0, -1]}, "charge_transition_levels": [{"transition": "(+1/0)", "caution": "Some of these results are doubtful; see the notes after them.", "from_the_vacuum_eV": {"HSE06": -5.5, "screened hybrid": -5.53, "r²SCAN+rVV10": -5.4, "rev-vdW-DF2": -5.18, "r²SCAN+rVV10 with spin–orbit coupling": -5.43}, "above_the_valence_band_eV": {"HSE06": -0.04, "screened hybrid": 0.23, "r²SCAN+rVV10": -0.21, "rev-vdW-DF2": -0.02, "r²SCAN+rVV10 with spin–orbit coupling": -0.24}, "below_the_conduction_band_eV": {"HSE06": 1.64, "screened hybrid": 1.92, "r²SCAN+rVV10": 1.24, "rev-vdW-DF2": 0.8, "r²SCAN+rVV10 with spin–orbit coupling": 1.27}, "notes_on_the_results": {"caution": ["At the charge +1, r²SCAN+rVV10 has another shape or spin than HSE06, and rev-vdW-DF2 starts from that. At the charge 0 the same atoms were 0.1 eV lower as another defect, in HSE06, which isn't counted."]}}, {"transition": "(0/-1)", "caution": "Some of these results are doubtful; see the notes after them.", "from_the_vacuum_eV": {"HSE06": -4.59, "screened hybrid": -4.57, "r²SCAN+rVV10": -4.51, "rev-vdW-DF2": -4.54, "r²SCAN+rVV10 with spin–orbit coupling": -4.51}, "above_the_valence_band_eV": {"HSE06": 0.87, "screened hybrid": 1.19, "r²SCAN+rVV10": 0.68, "rev-vdW-DF2": 0.62, "r²SCAN+rVV10 with spin–orbit coupling": 0.68}, "below_the_conduction_band_eV": {"HSE06": 0.72, "screened hybrid": 0.96, "r²SCAN+rVV10": 0.35, "rev-vdW-DF2": 0.17, "r²SCAN+rVV10 with spin–orbit coupling": 0.35}, "notes_on_the_results": {"caution": ["At the charge 0 the same atoms were 0.1 eV lower as another defect, in HSE06, which isn't counted."]}}], "agreement_of_the_methods": "HSE06, r²SCAN+rVV10 and rev-vdW-DF2 agree on the sign of the formation energy from the elements, and span 0.22 eV, or 26% of the largest. HSE06, screened hybrid, r²SCAN+rVV10 and rev-vdW-DF2 agree on its charge at mid-gap, though a level lies close to there. From the vacuum, the 4 functionals' (+1/0) levels span 0.35 eV, or 22% of HSE06's gap. From the vacuum, the 4 functionals' (0/-1) levels span 0.08 eV, or 5% of HSE06's gap.", "states": [{"charge": 1, "method": "HSE06", "net_spin_μB": 0, "structure": "One Pt lies 0.62 Å sideways from a site of P, with 5 P at 2.33 (×3) and 2.70 (×2) Å. The sheet bends by 0.4 Å across the cell.", "Bader_charges_e": ["Pt -0.23"], "one_electron_levels_in_the_gap_eV": {"HSE06": ["0.70: empty, 79% on P, 22% on Pt", "0.79: empty, 77% on P, 23% on Pt"], "r²SCAN+rVV10 with spin–orbit coupling": ["0.29 (×2): empty", "0.43 (×2): empty"]}, "charge_correction_eV": 0.59, "nearest_atoms": ["Pt 0.00 0.00 0.69", "P 1.57 1.72 0.83", "P -1.57 1.72 0.83", "P 0.00 -0.29 -1.63", "P 1.55 -2.21 0.48", "P -1.55 -2.21 0.48", "P 3.33 0.42 0.60", "P -3.33 0.42 0.60", "P 1.70 -1.71 -1.69", "P -1.70 -1.71 -1.69"], "next_states_found": [{"higher_by_eV": {"HSE06": 0.14}, "net_spin_μB": 0, "structure": "One P lies 0.79 Å outwards and 0.57 Å sideways from a site of P, with 2 P at 2.16 Å and 1 Pt at 2.31 Å. One Pt lies 0.83 Å inwards and 0.15 Å sideways from a site of P, with 4 P at 2.31 (×3) and 2.42 Å. Those two sites are 2.24 Å apart. The sheet bends by 0.3 Å across the cell."}]}, {"charge": 0, "method": "HSE06", "net_spin_μB": 1, "structure": "One Pt lies 0.67 Å inwards and 0.11 Å sideways from a site of P, with 4 P at 2.31 (×2), 2.33 and 2.36 Å. The sheet bends by 0.3 Å across the cell.", "largest_moments_μB": ["Pt 0.23", "P 0.19", "P 0.10", "P 0.09", "P 0.07"], "Bader_charges_e": ["Pt -0.28"], "one_electron_levels_in_the_gap_eV": {"HSE06": ["0.07: up, filled, 93% on P, 7% on Pt", "0.74: down, empty, 79% on P, 21% on Pt"], "r²SCAN+rVV10 with spin–orbit coupling": ["0.09: filled", "0.38: empty"]}, "nearest_atoms": ["Pt 0.00 0.00 0.33", "P -1.73 1.46 0.77", "P 1.57 1.52 1.12", "P -0.25 -1.23 -1.64", "P 1.40 -1.77 -0.34", "P 1.60 2.33 -0.97", "P -3.34 -0.01 0.79", "P -1.75 2.40 -1.23"], "next_states_found": [{"higher_by_eV": {"HSE06": 0.11}, "net_spin_μB": 1, "structure": "One Pt lies 0.29 Å inwards and 0.13 Å sideways from a site of P, with 3 P at 2.25, 2.28 and 2.31 Å. The sheet bends by 0.3 Å across the cell."}]}, {"charge": -1, "method": "HSE06", "net_spin_μB": 0, "structure": "One Pt lies 0.79 Å inwards and 0.21 Å sideways from a site of P, with 5 P at 2.31 (×2), 2.33, 2.35 and 2.90 Å. The sheet bends by 0.4 Å across the cell.", "Bader_charges_e": ["Pt -0.30"], "one_electron_levels_in_the_gap_eV": {"HSE06": ["0.33: filled, 88% on P, 12% on Pt"], "r²SCAN+rVV10 with spin–orbit coupling": ["0.30 (×2): filled"]}, "charge_correction_eV": 0.61, "nearest_atoms": ["Pt 0.00 0.00 0.08", "P -1.81 1.36 0.66", "P 1.49 1.46 1.16", "P -0.45 -1.24 -1.81", "P 1.28 -1.80 -0.62", "P 1.49 2.27 -0.93", "P -3.42 -0.11 0.55", "P -1.83 2.37 -1.30", "P 3.20 0.11 1.02", "P 3.11 -0.73 -1.06"]}], "lowest_neutral_shapes_of_the_search": [{"method": "r²SCAN+rVV10, roughly, in the small cell", "above_the_lowest_eV": 0.0, "net_spin_μB": 1, "structure": "One Pt lies 0.69 Å inwards and 0.11 Å sideways from a site of P, with 4 P at 2.31, 2.33 (×2) and 2.38 Å. The sheet bends by 0.2 Å across the cell."}, {"method": "r²SCAN+rVV10, roughly, in the small cell", "above_the_lowest_eV": 0.02, "net_spin_μB": 1, "structure": "One Pt lies 0.34 Å inwards and 0.14 Å sideways from a site of P, with 3 P at 2.25 and 2.30 (×2) Å."}, {"method": "r²SCAN+rVV10, roughly, in the small cell", "above_the_lowest_eV": 0.88, "net_spin_μB": 1, "structure": "One P lies 0.22 Å outwards and 1.04 Å sideways from a site of P, with 2 P at 2.28 and 2.32 Å and 1 Pt at 2.29 Å. From it, that site's other neighbours are 1 P at 3.47 Å. One Pt lies 0.12 Å outwards and 1.36 Å sideways from a site of P, with 4 P at 2.29, 2.33 (×2) and 2.42 Å. From it, that site's other neighbours are 1 P at 3.79 Å. Those two sites are 2.20 Å apart, in one plane of atoms. The sheet bends by 0.2 Å across the cell."}], "the_same_neutral_atoms_as_another_defect": {"lower_by_eV": {"HSE06": 0.14, "r²SCAN+rVV10": 0.18}, "method": "HSE06", "net_spin_μB": 1, "structure": "One P lies 1.06 Å beyond the sheet's outer plane of atoms, with 2 P at 2.18 and 2.21 Å and 1 Pt at 2.50 Å. One Pt lies 0.54 Å inwards and 1.03 Å sideways from a site of P, with 5 P at 2.30, 2.37, 2.39, 2.44 and 2.50 Å. A site of P is empty, and around it P–P is 3.38 Å, against 3.50 Å in the perfect sheet. Those two sites are 2.20 Å apart, in one plane of atoms. The sheet bends by 0.8 Å across the cell."}, "run_times": ["r²SCAN+rVV10 single point in our DFT code (48 atoms): 12 s on 4 vCPUs (AMD EPYC).", "r²SCAN+rVV10 rough relaxations of the search, up to eight in turn, in our DFT code, 17 runs (48 atoms): 43 to 721 s each on 4 vCPUs (AMD EPYC 9755).", "relaxations with a learned potential, and not DFT (48 atoms): 3 s on one shared H100.", "relaxations with the learned potential PET-MAD, and not DFT (48 atoms): 117 s on 16 vCPUs (AMD EPYC).", "r²SCAN+rVV10 single point in our DFT code, 5 runs (144 atoms): 41 to 207 s each on 16 vCPUs (AMD EPYC, AMD EPYC 9755, Intel Xeon 6975P-C).", "r²SCAN+rVV10 relaxation in our DFT code, 11 runs (144 atoms): 218 to 961 s each on 16 vCPUs (AMD EPYC 9755, Intel Xeon 6975P-C).", "HSE06 single point in our DFT code (144 atoms): 13 s on one H200.", "HSE06 relaxation in our DFT code, 11 runs (144 atoms): 16 to 42 s each on one H100.", "r²SCAN+rVV10 search for a lower electronic state in our DFT code, 5 runs (144 atoms): 395 to 663 s each on 16 vCPUs (AMD EPYC 9755, Intel Xeon 6975P-C, Intel Xeon Platinum 8375C).", "HSE06 search for a lower electronic state in our DFT code, 4 runs (144 atoms): 30 to 38 s each on one H100.", "screened hybrid single point in our DFT code (144 atoms): 36 s on one H200.", "screened hybrid single point with a search for a lower electronic state in our DFT code, 3 runs (144 atoms): 62 to 141 s each on one H100.", "rev-vdW-DF2 single point in our DFT code (144 atoms): 20 s on 16 vCPUs (AMD EPYC).", "rev-vdW-DF2 relaxation with a search for a lower electronic state in our DFT code, 3 runs (144 atoms): 175 to 356 s each on 16 vCPUs (AMD EPYC 9755, Intel Xeon 6975P-C).", "r²SCAN+rVV10 spin–orbit single point in our DFT code (144 atoms): 17 s on one H200.", "r²SCAN+rVV10 spin–orbit single point with a search for a lower electronic state in our DFT code, 3 runs (144 atoms): 21 to 37 s each on one H100.", "r²SCAN+rVV10 search for a lower electronic state in our DFT code, in which at least one calculation stopped for want of memory (144 atoms): 449 s on 16 vCPUs (AMD EPYC 9755).", "r²SCAN+rVV10 search for a lower electronic state in our DFT code (144 atoms): 16 s on one H100."]}